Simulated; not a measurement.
{"formula": "LaCu2", "space_group": "P6/mmm", "property": "relaxed structure and ground state", "method": {"name": "B3LYP", "program": "dft", "in_general": "The crystal is relaxed with density functional theory in a plane-wave PAW code, using B3LYP, a hybrid functional that was fitted to molecules, with a fifth of exact exchange, with spin. DFT starts from a learned potential's guess (PET-MAD or PET-OMat) where that lies near the starting structure, and from the starting structure too where the guess goes far. A few collinear magnetic orders are tried wherever a moment survives, and the relaxation keeps the starting symmetry unless such an order lowers it. All this is at 0 K, for perfectly ordered crystals, without zero-point energy, spin–orbit coupling, a Hubbard U or long-range dispersion forces. Here r²SCAN relaxes each crystal first and searches its magnetic orders. B3LYP then relaxes it again on a coarser k-mesh, and its energy is corrected to the usual mesh by the change that r²SCAN shows between the two. In HSE06, where we tested it, that leaves an error of about 2 meV per atom in an insulator, and up to 20 in a metal. Where both functionals give a crystal no moments and a gap of over 0.15 eV, and r²SCAN shows that the coarser mesh displaces its structure, that is corrected in the same way."}, "notes": ["B3LYP began from r²SCAN's result, and ran on a coarser k-mesh. Its energy is corrected to the usual mesh by the change that r²SCAN shows between the two, which in a metal leaves it uncertain by 5 to 20 meV per atom."], "structure": {"cell": {"a": 4.411, "c": 3.936}, "sites": [["La", "1a", 0, 0, 0], ["Cu", "2d", "1/3", "2/3", 0.5]], "relaxed_in": "B3LYP", "starting_structure": "a measured one from the Crystallography Open Database", "before_relaxation": {"space_group": "P6/mmm", "cell": {"a": 4.345, "c": 3.819}, "sites": [["La", "1a", 0, 0, 0], ["Cu", "2d", "1/3", "2/3", 0.5]]}}, "values": {"volume_Å3_per_atom": 22.11, "density_g_per_cm3": 6.66, "formation_energy_eV_per_atom": -0.331, "band_gap_eV": 0.0, "magnetic_order": "none"}, "measured": ["Measured at an unlisted temperature: a = 4.345 Å and c = 3.819 Å (Cirafici and Palenzona, Journal of the Less-Common Metals 53, 199, 1977; COD 1524225). The relaxed volume is 6.2% larger."], "notes_on_the_results": {"notes": ["Relaxed LaCu₂: space group P6/mmm, 3 atoms in the primitive cell, 22.11 Å³ per atom, 6.66 g/cm³", "Neighbours: La has 12 Cu at 3.22 Å and 2 La at 3.94 Å. Cu has 3 Cu at 2.55 Å and 6 La at 3.22 Å.", "Formation energy: −0.331 eV per atom, from double hcp La (space group P6_3/mmc) and fcc Cu (space group Fm-3m).", "Magnetism: no moments. No lower state with moments came from a search in r²SCAN.", "r²SCAN had relaxed the crystal to 20.64 Å³ per atom.", "Band gap (B3LYP): none, so it is a metal."]}, "run_times": {"this_calculation": ["r²SCAN single point, 12 runs: from 2 s (3 atoms, 640 k-points, light settings) to 25 s (3 atoms, 576 k-points, spin-polarised, light settings) on 4 vCPUs, summing to 2.3 min.", "r²SCAN relaxation (3 atoms, 810 k-points, 5 steps): 33 s on 4 vCPUs (Intel Xeon).", "r²SCAN relaxation (3 atoms, 4,352 k-points, 5 steps): 18 s on 16 vCPUs (AMD EPYC).", "B3LYP relaxation (3 atoms, 392 k-points, 5 steps): 83 s on 16 vCPUs (AMD EPYC).", "Together these used 38 vCPU-minutes."]}}